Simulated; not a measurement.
{"formula": "Pd5Au7", "space_group": "C2/m", "property": "orbital make-up of the electronic states", "method": {"name": "r²SCAN, with Löwdin's projections of the states", "program": "our DFT code", "known_error": "In our tests on 61 crystals, our DFT code and VASP agreed within 0.05 eV on a centre and 1 point on a share nine times in ten, but another choice of orbitals often changes a share by 10 to 60% of itself, and typically moves a centre by 0.1 eV, or by 0.3 for an early metal's d and 0.7 for a metal's p."}, "notes": ["Our DFT code projects the states on free atoms' orbitals, made orthogonal by Löwdin's method, and our own script averages over energy, so counts and shares are approximate.", "A shell's centre is the mean energy of the middle 80% of its filled states, over all its element's atoms, and its marks are the means around their 10% and 90% points. Its count includes its share of the bonds, so a formally empty shell has one too.", "Energies are from the Fermi level, and states are counted down to −12 eV. A shell may have gaps between its marks, so its centre is a mean and needn't be a level. Weight in a distant band can pull a mark far out, and the centre too.", "Densities of states are of both spins, and are converged to about 5%, except beside narrow peaks and in dips. Those at the Fermi level are averaged over about 0.1 eV, so beside a steep edge they take in its tail.", "The rest of the states lies in shells that aren't named, such as most elements' outer s, or in no orbital, as between the atoms. Most metals' empty p shells aren't projected on, so their neighbours' counts and shares take in part of that weight.", "These states are calculated without spin–orbit coupling, which would split Au 5d."], "values": {"filled_shells": {"Pd 4d": {"electrons_per_atom": 9.4, "centre_eV": -1.97, "lower_mark_eV": -4.6, "upper_mark_eV": -0.5}, "Au 5d": {"electrons_per_atom": 9.7, "centre_eV": -3.94, "lower_mark_eV": -5.7, "upper_mark_eV": -1.6}}, "states_at_the_fermi_level_per_eV_per_atom": 0.4, "mean_states_per_eV_per_atom_in_ranges_from_the_fermi_level": {"−1.5 to 0 eV": 1.54, "−0.3 to 0 eV": 0.79, "0 to 0.3 eV": 0.3, "0 to 1.5 eV": 0.27}, "shares_at_the_fermi_level_percent": {"Pd 4d": 57, "Au 5d": 16, "the rest": 26}, "states_at_the_fermi_level_per_eV_per_atom_of_its_element": {"Pd 4d": 0.56, "Au 5d": 0.11}}, "structure": {"cell": {"a": 8.659, "b": 4.78, "c": 10.021, "beta": 106.66}, "sites": [["Pd", "2a", 0, 0, 0], ["Pd", "4i", 0.1666, 0, 0.4987], ["Pd", "4i", 0.2518, 0, 0.2508], ["Au", "2d", 0, 0.5, 0.5], ["Au", "4i", 0.08, 0, 0.7472], ["Au", "4i", 0.3326, 0, -0.0005], ["Au", "4i", 0.413, 0, 0.7468]], "relaxed_in": "r²SCAN", "starting_structure": "a calculated one from the Alexandria database"}, "ground_state": {"method": "r²SCAN", "program": "our DFT code", "energy_above_hull_meV_per_atom": 45, "magnetic_order": "none"}, "notes_on_the_results": {"notes": ["Within 1.5 eV of the Fermi level the density of states, per eV and atom and averaged over about 0.1 eV, is highest (2.64) at −0.95 eV. Within 1.5 eV of the Fermi level it is lowest (0.25) at +0.90 eV.", "The remaining notes are on the crystal's structure and ground state.", "Another structure of this formula, one from Alexandria in space group C2/m too but with its atoms arranged differently, lies 15 meV per atom below the crystal."]}, "run_times": {"this_property": ["Our DFT code, r²SCAN single point with density of states (12 atoms, 9×9×9 k-mesh, 16×16×16 k-mesh for the density of states): 2.5 min on 16 vCPUs (Intel Xeon)."]}}